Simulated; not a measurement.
{"formula": "TiNbGaC", "space_group": "P-6m2", "property": "relaxed structure and formation energy", "method": {"name": "r²SCAN", "program": "dft", "known_error": "On alloys and other crystals with few anions or none in our tests, it missed measured formation enthalpies by 0.05 eV per atom and volumes by 1.5% on average. Its competing phases and elements may have used any of our builds. Put on one zero, their energies agreed within 0.13 meV per atom in nine of ten, but about one magnetic run in fifty ended in another state."}, "notes": ["A learned potential took the relaxation's first steps, and DFT finished it. No distortion of lower symmetry was looked for, except any that an order of spins or orbitals brings, so the crystal may be unstable against one.", "The hull is built from a list of measured and predicted phases of these elements, in the same method. Most of those were relaxed by a learned potential and then loosely by DFT, which in a few left the potential's cell as it was.", "In our tests the cohesive energies of 22 transition metals missed by 0.4 eV per atom on average, and a compound carries its elements' errors in proportion.", "The states at the Fermi level are averaged over about 0.1 eV.", "A label such as Ga1 counts that element's sites, in the structure's order.", "The formation energy is relative to ω-Ti (lower in r²SCAN than its usual form), bcc Nb, α-Ga and graphite.", "Our list of phases has no other structure of this formula, so none was compared."], "values": {"formation_energy_eV_per_atom": -0.76, "energy_above_hull_meV_per_atom": 0, "cohesive_energy_eV_per_atom": 6.15, "band_gap_eV": 0.0, "states_at_fermi_level_per_eV_per_atom": 0.31, "unenhanced_sommerfeld_coefficient_mJ_per_K2_per_mol_of_atoms": 0.72, "density_g_per_cm3": 6.62, "volume_Å3_per_atom": 13.95, "magnetic_order": "none", "dimensions_of_bonding": 3, "is_polar": false, "nearest_neighbours_Å": {"Ti–C": 2.1, "Nb–C": 2.2, "Ti–Ga": 2.81, "Nb–Ga": 2.83}, "neighbours": {"Ti": "3 C at 2.10 Å, 3 Ga at 2.81 Å, 3 Nb at 2.99 Å and 6 Ti at 3.08 Å", "Nb": "3 C at 2.20 Å, 3 Ga at 2.83 Å, 3 Ti at 2.99 Å and 6 Nb at 3.08 Å", "Ga1": "6 Nb at 2.83 Å and 6 Ga at 3.08 Å [anticuboctahedron]", "Ga2": "6 Ti at 2.81 Å and 6 Ga at 3.08 Å [anticuboctahedron]", "C": "3 Ti at 2.10 Å and 3 Nb at 2.20 Å [CTi₃Nb₃ octahedron, angles 88 to 94°]"}, "lowest_mixture_of_other_formulas": [{"formula": "Ti4Nb2Ga3C3", "space_group": "C2/c", "share_of_atoms": 0.5, "formation_energy_eV_per_atom": -0.789, "structure_is_from": "OQMD"}, {"formula": "Ti2Nb4Ga3C3", "space_group": "C2/c", "share_of_atoms": 0.5, "formation_energy_eV_per_atom": -0.708, "structure_is_from": "OQMD"}], "energy_above_that_mixture_meV_per_atom": -12}, "structure": {"cell": {"a": 3.084, "c": 13.545}, "sites": [["Ti", "2g", 0, 0, 0.34], ["Nb", "2h", "1/3", "2/3", 0.1626], ["Ga", "1a", 0, 0, 0], ["Ga", "1d", "1/3", "2/3", 0.5], ["C", "2i", "2/3", "1/3", 0.2574]], "relaxed_in": "r²SCAN", "before_relaxation": {"source": "a calculated one from the Open Quantum Materials Database", "space_group": "P-6m2", "cell": {"a": 3.1, "c": 13.617}, "sites": [["Ti", "2g", 0, 0, 0.3398], ["Nb", "2h", "1/3", "2/3", 0.1629], ["Ga", "1a", 0, 0, 0], ["Ga", "1d", "1/3", "2/3", 0.5], ["C", "2i", "2/3", "1/3", 0.2571]]}}, "notes_on_the_results": {"notes": ["Through its 3 C, Ti shares edges with 3 Nb, and corners with 6 Ti (Ti–C–Ti 94°) and 3 Nb. Through its 3 C, Nb shares edges with 3 Ti, and corners with 3 Ti and 6 Nb (Nb–C–Nb 89°). That count leaves out Ga.", "The relaxed crystal is itself among the listed phases, one from OQMD.", "No lower state came from starting with parallel spins."]}, "run_times": {"relaxation_and_ground_state": ["The learned potential PET-MAD, first guess at the structure, which DFT may not use (8 atoms): 28 s on 4 vCPUs (AMD EPYC).", "r²SCAN single point, 5 runs (8 atoms): from 8 s (432 k-points, light settings) to 14 s (1,024 k-points) on 4 vCPUs (AMD EPYC), summing to 58 s.", "r²SCAN relaxation (8 atoms, 432 k-points, 5 steps): 14 s on 4 vCPUs (AMD EPYC).", "r²SCAN single point with band energies (8 atoms, 507 k-points, bands at 164 k-points): 21 s on 4 vCPUs (AMD EPYC).", "Together these used 8.1 vCPU-minutes."]}}